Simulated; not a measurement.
{"formula": "La3MgN", "space_group": "Pm-3m", "property": "plasma frequency and Fermi velocity", "method": {"name": "r²SCAN+rVV10", "program": "The DFT code and BoltzTraP2 26.3.1", "known_error": "In our tests on 28 metals, its plasma frequencies missed the measured ones by 13% in the median and were mostly too high, most of all in the magnets Fe and FeSn, at 1.7 and 2.6 times the measured."}, "notes": ["BoltzTraP2 interpolated the bands from 70 irreducible k-points. The sums over the Fermi surface are at 300 K, without spin–orbit coupling. The plasma frequency is Drude's, unscreened. All electrons are taken to have one mean free path λ, which isn't calculated. Correlations that make electrons heavier are left out."], "structure": {"cell": {"a": 5.162}, "sites": [["La", "3c", 0, 0.5, 0.5], ["Mg", "1a", 0, 0, 0], ["N", "1b", 0.5, 0.5, 0.5]], "relaxed_in": "r²SCAN+rVV10", "starting_structure": "a calculated one from the Alexandria database"}, "values": {"plasma_frequency_eV": 4.25, "rms_fermi_velocity_1e5_m_per_s": 4.75, "resistivity_times_mean_free_path_1e-16_ohm_m2": 13.4}, "ground_state": {"method": "r²SCAN+rVV10", "program": "dft", "energy_above_hull_meV_per_atom": 0, "magnetic_order": "none"}, "notes_on_the_results": {"notes": ["On their own k-mesh, these sums have 0.84 states per eV and atom at the Fermi level."]}, "run_times": {"this_property": ["r²SCAN+rVV10 single point with band energies, 2 runs (5 atoms, 500 k-points): 9 s (bands at 35 k-points) and 14 s (bands at 70 k-points) on 4 vCPUs (AMD EPYC).", "r²SCAN+rVV10 single point with band energies (5 atoms, 500 k-points, bands at 320 k-points): 13 s on 16 vCPUs (AMD EPYC).", "BoltzTraP2, band interpolation and Boltzmann transport, 2 runs (5 atoms, 5 bands): 4 s (35 irreducible k-points) and 4 s (70 irreducible k-points) on 4 vCPUs (AMD EPYC).", "Together these used 5.5 vCPU-minutes."]}}